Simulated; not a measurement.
{"formula": "Cr2AsN", "space_group": "Pmmn", "property": "altermagnetism and spin splitting", "method": {"name": "r²SCAN", "program": "dft", "known_error": "Its classing of a given order agreed with a second analysis for all 137 antiferromagnets in our tests, so it is as sure as the calculated order and structure."}, "notes": ["These values belong to the calculated collinear order, which may well not be the real one, and another order would have others.", "The remaining notes are on the crystal's structure and ground state.", "r²SCAN can give a metal moments that are too large, or that the real one lacks, and can choose the wrong order."], "caution": "The crystal's structure or ground state is in some doubt; see the notes after the results.", "values": {"is_altermagnet": false, "largest_spin_moment_within_a_sphere_μB": 2.29, "best_other_order_less_best_altermagnet_meV_per_magnetic_atom": -179}, "structure": {"origin_choice": 2, "cell": {"a": 3.206, "b": 5.307, "c": 5.798}, "sites": [["Cr", "4e", 0.25, 0.0134, 0.1903], ["As", "2a", 0.25, 0.25, 0.5804], ["N", "2b", 0.25, 0.75, 0.9317]], "relaxed_in": "r²SCAN", "starting_structure": "a calculated one from the Open Quantum Materials Database"}, "ground_state": {"method": "r²SCAN", "program": "dft", "energy_above_hull_meV_per_atom": 188, "magnetic_order": "antiferromagnetic"}, "notes_on_the_results": {"notes": ["In the calculated order, spins are opposed in all of the Cr–Cr pairs at 2.51 Å and in all at 2.73 Å. The real crystal's pattern can be another.", "It isn't an altermagnet, since a translation takes one spin's atoms to the other's, which makes the two spins' bands the same at every k-point. Of the orders that were searched, the best altermagnet lies 179 meV per Cr higher.", "The remaining notes are on the crystal's structure and ground state.", "The ground state's bands, in r²SCAN, touch or overlap only slightly, and that functional can close a real gap."]}}